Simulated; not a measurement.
{"formula": "C9H15NO", "space_group": "P2_1", "property": "spin–orbit splittings at the band edges", "method": {"name": "r²SCAN with spin–orbit coupling", "program": "dft", "known_error": "In our tests on 11 semiconductors with no atom heavier than tellurium, r²SCAN's split-off energies were typically 5% under the measured ones (in Carrier and Wei, arXiv:cond-mat/0403409), while its gaps are usually too narrow, and its spin splittings have had only one test against measurement (Sakano et al., arXiv:1205.3005)."}, "notes": ["The bands, and so the gap, were made self-consistent with spin–orbit coupling, with no atom moved.", "Coordinates of k are in the reciprocal axes of the conventional cell.", "The remaining notes are on the crystal's structure and ground state.", "In a crystal of molecules, the gap in r²SCAN+rVV10 was typically 35 to 45% narrower than by G₀W₀ in our tests."], "structure": {"cell": {"a": 5.12, "b": 8.321, "c": 9.706, "beta": 97.14}, "sites": [["C", "2a", 0.0236, -0.0011, 0.258], ["C", "2a", 0.0396, 0.6634, 0.807], ["C", "2a", 0.0408, 0.3852, 0.8651], ["C", "2a", 0.0659, 0.7882, 0.6961], ["C", "2a", 0.0977, 0.2129, 0.8281], ["C", "2a", 0.2013, 0.2957, 0.3947], ["C", "2a", 0.2899, 0, 0.3451], ["C", "2a", 0.2763, 0.4719, 0.9455], ["C", "2a", 0.2879, 0.1313, 0.4561], ["H", "2a", 0.0789, 0.6561, 0.2256], ["H", "2a", 0.1193, 0.8894, 0.0689], ["H", "2a", 0.1235, 0.2012, 0.1362], ["H", "2a", 0.1207, 0.9052, 0.7419], ["H", "2a", 0.1265, 0.4769, 0.6722], ["H", "2a", 0.1646, 0.1407, 0.9195], ["H", "2a", 0.1519, 0.0948, 0.5293], ["H", "2a", 0.2207, 0.752, 0.6339], ["H", "2a", 0.1937, 0.3826, 0.4787], ["H", "2a", 0.2525, 0.2083, 0.7599], ["H", "2a", 0.3345, 0.8832, 0.3945], ["H", "2a", 0.3481, 0.3406, 0.331], ["H", "2a", 0.399, 0.7129, 0.9471], ["H", "2a", 0.4429, 0.0251, 0.2787], ["H", "2a", 0.4823, 0.1407, 0.5171], ["O", "2a", 0.4446, 0.4106, 0.0319], ["N", "2a", 0.2702, 0.6266, 0.9054]], "relaxed_in": "r²SCAN+rVV10", "starting_structure": "a measured one from the Crystallography Open Database"}, "values": {"r²SCAN_gap_without_the_coupling_eV": 5.22, "r²SCAN_gap_with_the_coupling_eV": 5.22, "valence_top_at": "near k = (0.08, 0, 0.33)", "conduction_bottom_at": "zone-boundary point k = (0.5, 0, −0.5)", "valence_spin_splitting_meV": 2, "valence_spin_splitting_coefficient_α_eV_Å": "under 0.05", "conduction_spin_splitting_meV": 0, "conduction_spin_splitting_coefficient_α_eV_Å": "under 0.05"}, "ground_state": {"method": "r²SCAN+rVV10", "program": "dft", "energy_above_hull_meV_per_atom": 75, "magnetic_order": "none"}, "notes_on_the_results": {"notes": ["Without the coupling, neither edge is a threefold level that lies clear of the other bands, so no split-off energy is given.", "Spins at the valence edge: the band's two branches lie 1.8 meV apart. The edge lies 0.140 Å⁻¹ from the zone-boundary point k = (0, 0, 0.5), where time reversal makes them meet, and under 1 meV higher than the band there. Near that point they have no splitting that is linear in k, or one with a coefficient under 0.05 eV Å. The fit gives about 0.009, which is too small to be resolved here.", "Spins at the conduction edge: the band's two branches lie within 1 meV of each other. Near the zone-boundary point k = (0.5, 0, −0.5) they have no splitting that is linear in k, or one with a coefficient under 0.05 eV Å.", "The remaining notes are on the crystal's structure and ground state.", "Its volume ends 8% smaller than in the measured structure from which it began. The calculation leaves out thermal and zero-point expansion."]}, "run_times": {"this_property": ["r²SCAN single point, 2 runs (52 atoms): 8 s (24 k-points) and 16 s (96 k-points) on 16 vCPUs (AMD EPYC).", "r²SCAN single point with band energies, 3 runs (52 atoms, 24 k-points): from 12 s (bands at 10 k-points) to 35 s (bands at 46 k-points) on 16 vCPUs (Intel Xeon), summing to 81 s.", "r²SCAN+SOC single point with band energies (52 atoms, 24 k-points, with a search for the band edges over many further k-points): 1.9 min on 16 vCPUs (Intel Xeon).", "Together these used 59 vCPU-minutes."]}}